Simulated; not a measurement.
{"step": "MoOCl4* + BH2* → MoOCl3* + BH2Cl*", "face": "Mo(110)", "about": "Part of a network of reactions for the thermal atomic layer deposition of Mo on itself. The slab was cut from the crystal at rev-vdW-DF2's lattice (a = 3.149 Å), and is 6.7 Å thick, with its lowest 50% of atoms held. In rev-vdW-DF2's tests of this slab with Cl, CO and an adatom, a finer k-mesh than the energies' moved an energy of adsorption by up to 0.03 eV (1.5%), a wider cell (where the site was the same) by 0.02 eV (0.8%), and more held layers by 0.02 eV (0.9%), where the percentages are of those energies' mean size. ", "method": "Plane-wave PAW DFT in our DFT code. rev-vdW-DF2 made the structures and vibrations, from starts that learned potentials proposed, and r²SCAN+rVV10, optB88-vdW and RPBE are single points on those structures. optB88-vdW is close kin to rev-vdW-DF2, so their agreement shows little, and RPBE has no dispersion, so it binds large fragments too weakly. A star marks what is adsorbed. Each fragment is alone in its cell on a clean face, where a film that grows is crowded and rough. Energies are electronic, with no zero-point energy unless they say so. The slab is Mo64, with its lowest 32 atoms held, in a cell of 1.12 nm² by 25 Å, with a dipole correction. Its k-mesh is 2×2 shifted for structures and 3×3 for energies, which are extrapolated from a Gaussian smearing of 0.2 eV. Each energy had a search for lower electronic states. rev-vdW-DF2's also tested for a magnet, and the other methods have spin only where it found one. Reactants and products are each at their lowest found, and apart, from runs that aren't among those timed here. For a metal complex that any cycle doses, a whole silane, H2, O2, O3 and N2O, that is only among the forms in which it lands from the gas.", "search": "The learned potential PET-MAD began 36 scans and 80 guesses with the bonds half made, and refined the lowest.", "known_errors": ["Against 9 binding energies of H, O and small molecules on Ru, Rh and Ir, derived from measurements, the mean absolute error was 0.33 eV (29% of the mean size) in rev-vdW-DF2, 0.49 (43%) in r²SCAN+rVV10, 0.33 (29%) in optB88-vdW and 0.29 (25%) in RPBE. In rev-vdW-DF2, all of them were too strong. RPBE's error is mostly that of NH₃ and two alkanes, which it binds too weakly or not at all. In rev-vdW-DF2, 7 differences between them of over 0.2 eV (0.61 on average) were 25% off, and 100% had the right sign. So rev-vdW-DF2 missed our pass mark (0.2 eV and 25%, with differences under 50% off and 85% right in sign). Trends between faces are barely tested. No measured case had a halogen, a precursor or a large ligand, or was on Mo or a compound.", "In all 26 whole reactions that were checked against tabulated enthalpies (of metal halides, carbonyls and RuO₄), all four methods put the way from the gaseous precursor to the film too far uphill, by a mean 1.6 to 1.9 eV a molecule (47% to 57% of the mean size). Their spread doesn't show this error, and how it's shared among the steps is unknown.", "A random 162 steps were searched again on PET-MAD alone, about three times as hard and from another seed. In rev-vdW-DF2 its top was over 0.1 eV lower (about 14% of a typical barrier) in 24, and that much higher in 11. Only 10 of the lower ones were converged saddles that lead to the products, and those were at most 0.5 eV lower.", "As a test of the program alone, VASP made r²SCAN+rVV10 single points on the same structures for 1099 steps of smaller fragments without spin. Its barriers differed from our DFT code's by a mean 0.004 eV (0.6% of their mean size), and by at most 0.03."], "outcome": "Its barrier is unknown, which doesn't show that the step is slow. The search with the potential found no path from these reactants to these products.", "reaction_energy_eV": {"rev-vdW-DF2": -0.14, "r²SCAN+rVV10": -0.06, "optB88-vdW": -0.15, "RPBE": -0.06, "range": "0.09 eV, 88% of their mean size (0.09 eV without RPBE)", "signs": "agree"}, "run_times": ["a search for a fragment's poses with the learned potential PET-MAD (70 atoms): 375 s on 16 vCPUs (AMD EPYC).", "a search for a step's saddles with the learned potential PET-MAD (73 atoms): 2,474 s on 16 vCPUs (AMD EPYC)."]}